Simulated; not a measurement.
{"formula": "In4GaSn5", "space_group": "Cmmm", "property": "Bader charges", "method": {"name": "r²SCAN, with Bader's analysis of the density", "program": "our DFT code", "known_error": "In our tests on over 100 crystals, our DFT code's and VASP's mean charges of an element differed by 0.01 e in the median, and by about 0.3 e at most, in perchlorates, where our DFT code's match a calculation with all the electrons."}, "notes": ["Sites are numbered by element in the order of the structure's list, and are given only where an element's atoms differ by 0.05 e or more.", "A Bader charge is not an oxidation state: in a salt it's usually smaller, and in an alloy it also counts how the atoms share the space.", "Our own script averages the atoms' charges, and gives any maximum of the density on a bond between two like atoms of a non-metal or metalloid to those atoms.", "Electrons between the atoms, as in an electride, count as an atom's unless the density has a maximum there.", "The values leave out spin–orbit coupling.", "The remaining notes are on the crystal's structure and ground state.", "r²SCAN puts grey tin, the reference for Sn, about 0.1 eV per atom too far below white tin, the metal (against the real difference in Mehl et al., arXiv:2010.07168). So a metal's formation energy can be about 0.1 eV too high for each Sn atom, as our fit to measured intermetallics also finds, with a wide scatter. That changes its energy above the hull only where elemental Sn is a competing phase."], "values": {"mean_charges_e": {"In": 0.12, "Ga": -0.06, "Sn": -0.08}, "charges_of_unlike_sites_e": {"Sn1": -0.1, "Sn2": -0.03, "Sn3": -0.12}, "mean_basin_volumes_Å3": {"In": 25.3, "Ga": 20.1, "Sn": 27.8}}, "structure": {"cell": {"a": 4.835, "b": 4.939, "c": 21.788}, "sites": [["In", "4k", 0, 0, 0.1918], ["In", "4k", 0, 0, 0.3968], ["Ga", "2a", 0, 0, 0], ["Sn", "2c", 0.5, 0, 0.5], ["Sn", "4l", 0, 0.5, 0.0855], ["Sn", "4l", 0, 0.5, 0.2945]], "relaxed_in": "r²SCAN", "starting_structure": "a calculated one from the Alexandria database"}, "ground_state": {"method": "r²SCAN", "program": "our DFT code", "energy_above_hull_meV_per_atom": 135, "magnetic_order": "none"}, "run_times": {"this_property": ["Our DFT code, r²SCAN single point with Bader charges (10 atoms, 400 k-points): 37 s on 4 vCPUs (AMD EPYC)."]}}